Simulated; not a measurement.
{"formula": "MgSb2O4", "space_group": "P4_2/mbc", "property": "spin–orbit splittings at the band edges", "method": {"name": "r²SCAN with spin–orbit coupling", "program": "dft", "known_error": "In our tests on 11 semiconductors with no atom heavier than tellurium, r²SCAN's split-off energies were typically 5% under the measured ones (in Carrier and Wei, arXiv:cond-mat/0403409), while its gaps are usually too narrow, and its spin splittings have had only one test against measurement (Sakano et al., arXiv:1205.3005)."}, "notes": ["The bands, and so the gap, were made self-consistent with spin–orbit coupling, with no atom moved.", "The crystal has an inversion, which with time reversal keeps every level twofold, so no band's spins are split.", "The remaining notes are on the crystal's structure and ground state.", "The gap in r²SCAN is typically 20 to 30% too narrow, by our tests."], "structure": {"cell": {"a": 8.506, "c": 5.957}, "sites": [["Mg", "4d", 0, 0.5, 0.25], ["Sb", "8h", 0.1651, 0.1751, 0], ["O", "8g", 0.1773, 0.6773, 0.25], ["O", "8h", 0.1341, 0.4002, 0]], "relaxed_in": "r²SCAN", "starting_structure": "a calculated one from the Materials Project"}, "values": {"r²SCAN_gap_without_the_coupling_eV": 2.82, "r²SCAN_gap_with_the_coupling_eV": 2.8, "valence_top_at": "Γ", "conduction_bottom_at": "Γ", "valence_spin_splitting_meV": 0, "valence_spin_splitting_coefficient_α_eV_Å": 0, "conduction_spin_splitting_meV": 0, "conduction_spin_splitting_coefficient_α_eV_Å": 0}, "ground_state": {"method": "r²SCAN", "program": "dft", "energy_above_hull_meV_per_atom": 0, "magnetic_order": "none"}, "notes_on_the_results": {"notes": ["Without the coupling, neither edge is a threefold level that lies clear of the other bands, so no split-off energy is given."]}, "run_times": {"this_property": ["r²SCAN+SOC single point with band energies (28 atoms, 24 k-points, with a search for the band edges over many further k-points): 16 s on 16 vCPUs (AMD EPYC)."]}}